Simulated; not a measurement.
{"formula": "Y3Zn4Ga4", "space_group": "Immm", "property": "relaxed structure and formation energy", "method": {"name": "r²SCAN", "program": "dft", "known_error": "On alloys and other crystals with few anions or none in our tests, it missed measured formation enthalpies by 0.05 eV per atom and volumes by 1.5% on average. Its competing phases and elements may have used any of our builds. Put on one zero, their energies agreed within 0.13 meV per atom in nine of ten, but about one magnetic run in fifty ended in another state."}, "notes": ["A learned potential took the relaxation's first steps, and DFT finished it. No distortion of lower symmetry was looked for, except any that an order of spins or orbitals brings, so the crystal may be unstable against one.", "The hull is built from a list of measured and predicted phases of these elements, in the same method. Most of those were relaxed by a learned potential and then loosely by DFT, which in a few left the potential's cell as it was.", "In our tests the cohesive energies of 22 transition metals missed by 0.4 eV per atom on average, and a compound carries its elements' errors in proportion.", "The states at the Fermi level are averaged over about 0.1 eV.", "A label such as Y1 counts that element's sites, in the structure's order.", "The formation energy is relative to hcp Y (ferromagnetic in r²SCAN, unlike the real metal; the moments lower that metal by about 40 meV per Y atom), hcp Zn and α-Ga."], "structure": {"cell": {"a": 3.96, "b": 4.217, "c": 25.457}, "sites": [["Y", "2a", 0, 0, 0], ["Y", "4j", 0.5, 0, 0.3521], ["Zn", "4i", 0, 0, 0.252], ["Zn", "4j", 0.5, 0, 0.0955], ["Ga", "4i", 0, 0, 0.4511], ["Ga", "4j", 0.5, 0, 0.1905]], "relaxed_in": "r²SCAN", "before_relaxation": {"source": "a calculated one from the Alexandria database", "space_group": "Immm", "cell": {"a": 3.779, "b": 4.337, "c": 26.294}, "sites": [["Y", "2a", 0, 0, 0], ["Y", "4j", 0.5, 0, 0.3547], ["Zn", "4i", 0, 0, 0.2551], ["Zn", "4j", 0.5, 0, 0.0943], ["Ga", "4i", 0, 0, 0.4516], ["Ga", "4j", 0.5, 0, 0.1884]]}}, "values": {"formation_energy_eV_per_atom": -0.579, "energy_above_hull_meV_per_atom": 35, "cohesive_energy_eV_per_atom": 3.27, "band_gap_eV": 0.0, "states_at_fermi_level_per_eV_per_atom": 0.44, "unenhanced_sommerfeld_coefficient_mJ_per_K2_per_mol_of_atoms": 1.04, "density_g_per_cm3": 6.31, "volume_Å3_per_atom": 19.32, "magnetic_order": "none", "dimensions_of_bonding": 3, "is_polar": false, "nearest_neighbours_Å": {"Zn–Ga": 2.42, "Y–Ga": 3.09, "Y–Zn": 3.14}, "neighbours": {"Y1": "4 Zn at 3.14 Å and 8 Ga at 3.15 Å", "Y2": "6 Ga (4 at 3.09 and 2 at 3.21 Å) and 8 Zn (4 at 3.19, 2 at 3.23 and 2 at 3.39 Å)", "Zn1": "4 Ga (2 at 2.52 and 2 at 2.57 Å), 4 Zn at 2.89 Å and 4 Y (2 at 3.23 and 2 at 3.39 Å) [distorted cuboctahedron]", "Zn2": "3 Ga at 2.42 Å and 6 Y (2 at 3.14 and 4 at 3.19 Å)", "Ga1": "2 Zn at 2.42 Å, 1 Ga at 2.49 Å and 6 Y (4 at 3.15 and 2 at 3.21 Å)", "Ga2": "5 Zn (1 at 2.42, 2 at 2.52 and 2 at 2.57 Å) and 4 Y at 3.09 Å"}, "shortest_distances_of_other_pairs_Å": {"Y–Y": 3.96}, "lowest_mixture_of_other_formulas": [{"formula": "YZnGa", "space_group": "P6_3mc", "share_of_atoms": 0.545, "formation_energy_eV_per_atom": -0.677, "structure_is_by_analogy": true}, {"formula": "YZn2Ga2", "space_group": "I4/mmm", "share_of_atoms": 0.455, "formation_energy_eV_per_atom": -0.524, "structure_is_by_analogy": true}], "energy_above_that_mixture_meV_per_atom": 29}, "notes_on_the_results": {"notes": ["The crystal lies 35 meV per atom above another structure of this formula, one built by analogy with a form of Dy₃Zn₄Ga₄, in space group Immm too but with its atoms arranged differently. That structure has a formation energy of −0.614 eV per atom and 18.8 Å³ per atom, and is listed with 11 atoms in its primitive cell. On its own mesh of k-points, that structure's gap is zero in r²SCAN.", "No lower state came from starting with parallel or opposed spins."]}, "run_times": {"relaxation_and_ground_state": ["The learned potential PET-MAD, first guess at the structure, which DFT may not use (11 atoms): 12 s on 4 vCPUs (Intel Xeon).", "r²SCAN single point, 7 runs (11 atoms): from 8 s (144 k-points, light settings) to 26 s (144 k-points, spin-polarised, light settings) on 4 vCPUs, summing to 1.8 min.", "r²SCAN single point, 6 runs: from 12 s (11 atoms, 560 k-points) to 32 s (22 atoms, 100 k-points, spin-polarised, light settings) on 16 vCPUs, summing to 1.8 min.", "r²SCAN relaxation, 2 runs (11 atoms): 11 s (200 k-points, 5 steps) and 17 s (560 k-points, 4 steps) on 16 vCPUs (AMD EPYC).", "r²SCAN single point with band energies (11 atoms, 200 k-points, bands at 174 k-points): 20 s on 16 vCPUs (Intel Xeon).", "Together these used 50 vCPU-minutes."]}}